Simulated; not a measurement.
{"conductor": "PtSi (MnP type)", "space_group": "Pnma (62)", "shape": "a free-standing wire along [010]", "atoms_in_the_bare_cut's_repeat": "Pt10Si10", "nominal_diameter_nm_at_r²SCAN's_lattice": 1.03, "series": ["The wires of PtSi (MnP type) along [010]"], "about": "The ballistic conductance counts the channels that are open along the current, with the atoms at rest. It's the most that this perfect periodic structure could pass, with ideal contacts, and isn't a resistivity: a real line conducts far less once it's longer than a mean free path, and roughness can scatter its surface's states most.", "method": "Plane-wave PAW DFT in VASP, in r²SCAN, PBEsol, RPBE and PBEsol+SOC, at 450 eV, with the datasets Si and Pt, about 11 Å of vacuum and no dipole correction. The structure is r²SCAN's, and in PBEsol and RPBE it's scaled evenly to that method's own bulk volume, without being relaxed again. PBEsol+SOC adds spin–orbit coupling to PBEsol's converged potential, without further self-consistency. The self-consistent run, which gives the work function, has a Gaussian smearing of 0.06 eV, and k-points that span 60 Å or more. In its fixed potential we took the bands and their slopes at 50 k-points in r²SCAN, on a mesh that is 3 times as fine near the Fermi level. Our own script then continued each level linearly across its cell of that mesh, found the chemical potential at 300 K, and averaged the number of open channels over the electrons' energies. The bulk's values are calculated likewise, along the same direction. The nominal diameter and cross-section are those of a cylinder that holds the conductor's atoms at the bulk's mean volume for an atom. The excess energy is at 0 K, over as much of the bulk crystal as its atoms make. 1 fΩ m² is 10⁻¹⁵ Ω m², and one quantum is 77.5 µS.", "structure_found_by": "Of the round cuts of about this diameter through the crystal, we took the one that breaks the fewest bonds for its girth and keeps near the formula, by a count of bonds and not by DFT. It keeps r²SCAN's bulk lattice along its axis, in the shortest repeat. PBEsol relaxed all its atoms, both as cut and from a shaken start with no symmetry. The shaken one ended no lower, to within 7 meV, so r²SCAN then relaxed the other. Longer repeats and other packings weren't searched, so it needn't be the lowest form, and a real wire might reconstruct or break up. r²SCAN's relaxation has 0.1 eV of smearing, and k-points that span 80 Å or more. With those it also tried a start with parallel moments and one with mixed signs. No moment of 0.1 μB stayed that lowers the cell by 3 meV, so the final runs start with no spin. r²SCAN was also searched again with its final run's settings, from parallel and mixed moments, and the lowest settled state is taken if it's over 3 meV lower, in that method alone and with no further relaxation.", "tests": "Our sums gave free electrons' exact conductance within 1% in one, two and three dimensions, but they can miscount at a node or a small gap, usually upwards, unless the mesh there is very fine. Several metals' bulk conductances are within about 1% of those that a second code, our DFT code, gave by another method, and CoSi's and CuAl2's within 3%. A finer mesh moved most tested bulks' by at most about 1%. In six wires, of Cu, Ru, Mo, NiAl, CoSi and NbAs, a cutoff of 600 eV, 5 Å more vacuum or denser k-points in the self-consistent run moved r²SCAN's conductance by at most 1.3%, its excess energy by 0.2% and its work function by 0.09 eV (2%). Two other settings matter more. ", "lab_check": "The conductance hasn't been checked against measurements. The work functions missed our check, on 24 clean faces of ten elements, in films of 1.5 nm or more, against Derry, Kern and Worth's recommended values (as arXiv:1902.07811 quotes them). On average r²SCAN's were 0.28 eV (5.9%) off, PBEsol's 0.20 eV (4.2%) and RPBE's 0.41 eV (8.7%), mostly too low, where our mark was 5%. Their changes between faces were 38 to 43% off, against a mark of 35%, though about 89% had the right sign.", "results": {"r²SCAN": {"ballistic_conductance_along": {"[010]": {"in_quanta_of_2e2_over_h": 6.11, "per_area_of_the_cross_section_per_fOhm_m2": 0.566, "the_bulk's_per_fOhm_m2": 0.429, "over_the_bulk's": 1.32, "quanta_with_the_chemical_potential_shifted_by_eV": {"-0.2": 5.06, "-0.1": 5.13, "+0.1": 5.84, "+0.2": 6.42}, "conductivity_over_the_bulk's_if_all_states_had_one_lifetime": 0.868}}, "density_of_states_at_the_chemical_potential_per_eV_and_atom_of_the_conductor": 0.401, "the_bulk's_density_of_states": 0.222, "work_function_eV": 4.83, "excess_energy_eV_per_atom": 0.639, "excess_energy_per_nominal_surface_J_m2": 1.75}, "PBEsol": {"lengths_scaled_by": 0.9954, "ballistic_conductance_along": {"[010]": {"in_quanta_of_2e2_over_h": 6.24, "per_area_of_the_cross_section_per_fOhm_m2": 0.584, "the_bulk's_per_fOhm_m2": 0.434, "over_the_bulk's": 1.35, "quanta_with_the_chemical_potential_shifted_by_eV": {"-0.2": 5.47, "-0.1": 4.99, "+0.1": 6.07, "+0.2": 6.24}, "conductivity_over_the_bulk's_if_all_states_had_one_lifetime": 0.862}}, "density_of_states_at_the_chemical_potential_per_eV_and_atom_of_the_conductor": 0.426, "the_bulk's_density_of_states": 0.233, "work_function_eV": 4.86, "excess_energy_eV_per_atom": 0.687, "excess_energy_per_nominal_surface_J_m2": 1.9}, "RPBE": {"lengths_scaled_by": 1.0107, "ballistic_conductance_along": {"[010]": {"in_quanta_of_2e2_over_h": 5.96, "per_area_of_the_cross_section_per_fOhm_m2": 0.541, "the_bulk's_per_fOhm_m2": 0.425, "over_the_bulk's": 1.27, "quanta_with_the_chemical_potential_shifted_by_eV": {"-0.2": 5.95, "-0.1": 4.95, "+0.1": 5.88, "+0.2": 6.31}, "conductivity_over_the_bulk's_if_all_states_had_one_lifetime": 0.811}}, "density_of_states_at_the_chemical_potential_per_eV_and_atom_of_the_conductor": 0.448, "the_bulk's_density_of_states": 0.243, "work_function_eV": 4.68, "excess_energy_eV_per_atom": 0.51, "excess_energy_per_nominal_surface_J_m2": 1.37}, "PBEsol+SOC": {"lengths_scaled_by": 0.9954, "ballistic_conductance_along": {"[010]": {"in_quanta_of_2e2_over_h": 4.91, "per_area_of_the_cross_section_per_fOhm_m2": 0.459, "the_bulk's_per_fOhm_m2": 0.407, "over_the_bulk's": 1.13, "quanta_with_the_chemical_potential_shifted_by_eV": {"-0.2": 5.03, "-0.1": 5.11, "+0.1": 5.85, "+0.2": 5.17}, "conductivity_over_the_bulk's_if_all_states_had_one_lifetime": 0.698}}, "density_of_states_at_the_chemical_potential_per_eV_and_atom_of_the_conductor": 0.409, "the_bulk's_density_of_states": 0.242}}, "agreement_on_the_conductance_per_area": {"[010]": {"range_across_methods_as_percent_of_their_mean": 23, "it_is": "above the bulk's in every method"}}, "inside_the_wire": {"about": "In r²SCAN. The shares of the conductance along [010] weigh each state by its projections on the atoms' spheres, which favour d orbitals.", "a_bond_joins_atoms_of_the_ideal_cut_within_A": 2.9, "percent_of_the_bulk's_bonds_lost": 24, "mean_change_in_a_bond's_length_percent": -1.4, "widest_distance_across_between_nuclei_A": 9.2, "percent_of_atoms_that_lost_a_bond": 65, "percent_of_the_conductance_on_those": 70}, "structure_in_r²SCAN": {"repeat_A": [[3.6133, 0.0, 0.0]], "currents'_directions": {"[010]": [1.0, 0.0, 0.0]}, "atoms_A": [["Pt", 0.903, 4.854, 8.876], ["Si", 2.71, 6.809, 9.866], ["Si", 2.71, 3.863, 7.74], ["Pt", 2.71, 4.883, 11.137], ["Pt", 0.903, 7.609, 8.627], ["Si", 0.903, 6.07, 6.635], ["Si", 0.903, 3.109, 10.798], ["Pt", 0.903, 2.039, 8.638], ["Si", 0.903, 5.774, 12.85], ["Si", 0.903, 8.726, 10.949], ["Pt", 2.71, 7.646, 12.053], ["Pt", 2.71, 4.917, 5.566], ["Pt", 2.71, 7.653, 6.552], ["Pt", 2.71, 2.22, 12.027], ["Si", 2.71, 1.17, 9.861], ["Si", 2.71, 9.633, 7.944], ["Pt", 2.71, 2.031, 6.34], ["Si", 2.71, 4.172, 13.536], ["Si", 0.903, 2.99, 5.233], ["Pt", 0.903, 10.333, 9.235]]}, "run_times": ["r²SCAN relaxation of a bulk crystal, in VASP, 2 runs (8 atoms): 146 to 396 s each on 16 vCPUs (AMD EPYC).", "r²SCAN bands of a bulk crystal, in VASP (8 atoms): 696 s on 32 vCPUs (AMD EPYC).", "PBEsol relaxation of a bulk crystal, in VASP, 2 runs (8 atoms): 35 to 185 s each on 16 vCPUs (Intel Xeon).", "PBEsol bands of a bulk crystal, in VASP (8 atoms): 383 s on 32 vCPUs (Intel Xeon).", "RPBE relaxation of a bulk crystal, in VASP, 2 runs (8 atoms): 37 to 181 s each on 16 vCPUs (AMD EPYC, Intel Xeon).", "RPBE bands of a bulk crystal, in VASP (8 atoms): 431 s on 32 vCPUs (AMD EPYC).", "PBEsol bands with spin–orbit coupling of a bulk crystal, in VASP (8 atoms): 1,578 s on 32 vCPUs (AMD EPYC).", "PBEsol relaxation of a wire, in VASP, 2 runs (20 atoms): 477 to 766 s each on 32 vCPUs (AMD EPYC).", "r²SCAN relaxation of a wire, in VASP (20 atoms): 920 s on 32 vCPUs (AMD EPYC).", "r²SCAN single point of a wire, in VASP, 4 runs (20 atoms): 571 to 1,052 s each on 32 vCPUs (AMD EPYC).", "r²SCAN bands of a wire, in VASP (20 atoms): 915 s on 32 vCPUs (AMD EPYC).", "r²SCAN single point of a bulk crystal, in VASP (8 atoms): 244 s on 16 vCPUs (Intel Xeon).", "PBEsol bands of a wire, in VASP (20 atoms): 629 s on 32 vCPUs (AMD EPYC).", "PBEsol single point of a bulk crystal, in VASP (8 atoms): 81 s on 16 vCPUs (AMD EPYC).", "RPBE bands of a wire, in VASP (20 atoms): 594 s on 32 vCPUs (AMD EPYC).", "RPBE single point of a bulk crystal, in VASP (8 atoms): 89 s on 16 vCPUs (AMD EPYC).", "PBEsol bands with spin–orbit coupling of a wire, in VASP (20 atoms): 1,561 s on 32 vCPUs (Intel Xeon)."]}